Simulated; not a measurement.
{"formula": "Y3CoO6", "space_group": "Cmc2_1", "property": "dielectric response", "method": {"name": "r²SCAN+U (U = 2.3 eV on Co) finite displacements for the vibrations and the Born charges, by forces and Berry phases, and HSE06 perturbation theory for the electronic permittivity, at 0 K, in its magnetic order", "program": "dft", "known_error": "In our tests of this method on magnetic insulators in which HSE06 gave a value, most of them with a U, the electronic permittivity was typically 5% from the measured one (12 crystals, whose mean errors reached 10%), and the static one typically 7% (15, many measured at room temperature, whose mean errors reached 21%)."}, "notes": ["Perturbation theory here doesn't take r²SCAN with spin, so the electronic permittivity is HSE06's, on the same structure.", "The indices and the reflectance, at normal incidence, hold well below the gap and above the vibrations, and the polarisability is by Clausius and Mossotti's relation. A single permittivity is a mean over directions, and the single index and the reflectance follow from the mean electronic permittivity. The principal indices are listed lowest first, and the birefringence is their spread.", "Tensors have x along a and y in the plane of a and b, and a Born tensor is that of the atom at its site's listed position, with a row for each direction of the field. An element's sites are numbered in the structure's order.", "The listed frequencies are harmonic, at Γ and transverse, with each degenerate set given once. Stability away from Γ wasn't calculated.", "The static permittivity is for a cell that keeps its shape, so it leaves out any part from a piezoelectric strain.", "The remaining notes are on the crystal's structure and ground state.", "In our tests on oxides, the gap in r²SCAN with a U missed measured ones by 0.5 eV on average, and was about as often too wide as too narrow.", "r²SCAN+U can choose the wrong magnetic order, or give one to a crystal that really has none."], "structure": {"cell": {"a": 8.851, "b": 11.069, "c": 5.413}, "sites": [["Y", "4a", 0, 0.1025, 0], ["Y", "8b", 0.1964, 0.3918, 0.0504], ["Co", "4a", 0, 0.3142, 0.579], ["O", "4a", 0, 0.2841, 0.2483], ["O", "4a", 0, 0.4589, 0.7486], ["O", "8b", 0.1567, 0.2368, 0.766], ["O", "8b", 0.1606, 0.017, 0.2767]], "relaxed_in": "r²SCAN+U (U = 2.3 eV on Co)", "starting_structure": "a calculated one from the Alexandria database"}, "values": {"static_permittivity": 14.6, "electronic_permittivity": 4.09, "ionic_permittivity": 10.5, "refractive_index": 2.02, "principal_refractive_indices": [1.97, 2.012, 2.084], "birefringence": 0.115, "reflectance_below_the_gap": 0.114, "electronic_polarisability_Å3_per_formula_unit": 16.1, "static_permittivity_tensor": [[13.9, 0, 0], [0, 14.3, 0], [0, 0, 15.6]], "electronic_permittivity_tensor": [[3.88, 0, 0], [0, 4.05, 0], [0, 0, 4.34]], "born_charges_e": [{"site": "Y1", "mean": 3.77, "tensor": [[3.47, 0, 0], [0, 3.85, -0.27], [0, 0, 3.98]]}, {"site": "Y2", "mean": 3.87, "tensor": [[3.91, 0.36, 0.47], [0.09, 3.73, 0.03], [0.07, -0.22, 3.98]]}, {"site": "Co", "mean": 2.84, "tensor": [[2.23, 0, 0], [0, 2.73, 0.11], [0, 0.25, 3.54]]}, {"site": "O1", "mean": -2.51, "tensor": [[-2.02, 0, 0], [0, -1.98, -0.22], [0, -0.07, -3.55]]}, {"site": "O2", "mean": -2.16, "tensor": [[-1.8, 0, 0], [0, -2.61, -0.29], [0, -0.31, -2.08]]}, {"site": "O3", "mean": -2.34, "tensor": [[-2.34, 0.44, 0.03], [0.48, -2.46, -0.1], [-0.02, -0.09, -2.24]]}, {"site": "O4", "mean": -2.49, "tensor": [[-2.51, -0.17, -0.2], [-0.1, -2.27, -0.13], [-0.08, -0.21, -2.69]]}], "infrared_active_frequencies_cm-1": [117, 134, 135, 140, 148, 166, 173, 179, 180, 183, 198, 210, 230, 240, 253, 271, 285, 287, 294, 305, 317, 327, 333, 333, 336, 351, 353, 367, 398, 413, 421, 424, 445, 471, 505, 524, 537, 551, 558, 575, 608, 624, 639, 650], "permittivity_that_each_adds": [0.01, 0.01, 0.04, 0.33, 0.23, 0.01, 0.0, 0.92, 0.19, 0.45, 0.28, 0.0, 0.08, 0.09, 0.1, 0.03, 0.02, 0.09, 2.06, 0.16, 1.91, 0.17, 0.12, 0.19, 0.0, 1.64, 0.0, 0.07, 0.04, 0.41, 0.15, 0.04, 0.04, 0.01, 0.17, 0.01, 0.08, 0.14, 0.01, 0.01, 0.15, 0.04, 0.0, 0.0], "other_optical_frequencies_cm-1": [90, 136, 150, 168, 204, 255, 297, 331, 367, 391, 404, 515, 593], "highest_polar_longitudinal_frequency_cm-1": 712}, "ground_state": {"method": "r²SCAN+U", "program": "dft", "energy_above_hull_meV_per_atom": 33, "magnetic_order": "ferromagnetic"}, "notes_on_the_results": {"notes": ["Of the 10.5 that the ions add to the mean permittivity, 2.06 comes from the vibration at 294 cm⁻¹ (kinetic energy 83% O and 12% Y), 1.91 from that at 317 cm⁻¹ (71% O and 21% Y) and 1.64 from that at 351 cm⁻¹ (84% O). The lowest vibration that adds 0.1 or more is at 140 cm⁻¹ (83% Y), and adds 0.33. The polar vibrations' mean frequency, weighted by what each adds and taken over inverse squares, is 257 cm⁻¹.", "The lowest optical vibration's kinetic energy is 48% Y, 40% Co and 12% O, and the highest one's 93% O.", "For comparison, the crystal was relaxed again and calculated wholly in PBEsol, with a U of 3.32 eV on Co. Its volume there is 1.9% smaller. Its gap on the k-mesh is then 1.52 eV. That gives a mean electronic permittivity of 5.02 and a static one of 16.0, with the lowest vibration at 87 cm⁻¹. That relaxation, and any run in PBEsol with phonons or Berry phases, count in this record's times, but not in its values."]}, "run_times": {"this_property": ["r²SCAN+U finite-difference Γ-point phonons with their ground state (20 atoms, 54 k-points, spin-polarised): 17 min on 16 vCPUs (Intel Xeon).", "r²SCAN+U single point with Berry-phase polarisation, 35 runs (20 atoms, 96 k-points, spin-polarised): 22 s to 1.9 min each on 16 vCPUs, summing to 30 min.", "HSE06 single point (20 atoms, 16 k-points, spin-polarised): 3.5 min on 16 vCPUs (Intel Xeon).", "HSE06 DFPT permittivity and Born charges with their ground state (20 atoms, 16 k-points, further k-points of its own for the field's response, spin-polarised): 7.2 min on 32 vCPUs (Intel Xeon).", "PBEsol+U single point, 5 runs (20 atoms, spin-polarised): from 8 s (24 k-points, light settings) to 70 s (180 k-points) on 4 vCPUs, summing to 2.2 min.", "PBEsol+U search for the lowest filling of the orbitals, 2 runs (20 atoms, 12 k-points, spin-polarised, light settings): 18 to 64 s each on 4 vCPUs (Intel Xeon).", "PBEsol+U relaxation (20 atoms, 48 k-points, spin-polarised, 7 steps): 35 s on 4 vCPUs (Intel Xeon 6975P-C).", "PBEsol+U single point with band energies, 3 runs (20 atoms, 180 k-points, spin-polarised): from 43 s (bands at 11 k-points) to 2.1 min (bands at 28 k-points) on 4 vCPUs, summing to 4.0 min.", "PBEsol+U DFPT Γ-point phonons, permittivity and Born charges with their ground state (20 atoms, 54 k-points, 96-point k-mesh for the field's response in a reduced basis, spin-polarised): 28 min on 16 vCPUs (Intel Xeon).", "Together these used 25 vCPU-hours."]}}